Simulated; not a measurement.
{"formula": "Zn2SnSiN4", "space_group": "I-4", "property": "electronic permittivity and Born charges", "method": {"name": "HSE06 perturbation theory, with the ions held, on the structure from r²SCAN", "program": "dft", "known_error": "In our tests of HSE06 on 19 crystals without moments, the electronic permittivity was typically 2% from the measured one, and at worst 35% too low."}, "notes": ["The indices and the reflectance, at normal incidence, hold well below the gap and above the vibrations, and the polarisability is by Clausius and Mossotti's relation. A single permittivity is a mean over directions, and the single index and the reflectance follow from the mean electronic permittivity. The principal indices are listed lowest first, and the birefringence is their spread.", "Tensors have x along a and y in the plane of a and b, and a Born tensor is that of the atom at its site's listed position, with a row for each direction of the field. An element's sites are numbered in the structure's order.", "The structure's stability wasn't tested in HSE06.", "The values leave out spin–orbit coupling.", "The remaining notes are on the crystal's structure and ground state.", "The gap in r²SCAN is typically 20 to 30% too narrow, by our tests."], "values": {"electronic_permittivity": 5.29, "refractive_index": 2.3, "principal_refractive_indices": [2.295, 2.295, 2.306], "birefringence": 0.011, "reflectance_below_the_gap": 0.155, "electronic_polarisability_Å3_per_formula_unit": 13.2, "electronic_permittivity_tensor": [[5.27, 0, 0], [0, 5.27, 0], [0, 0, 5.32]], "born_charges_e": [{"site": "Zn1", "mean": 1.99, "tensor": [[2.02, 0.03, 0], [-0.03, 2.02, 0], [0, 0, 1.93]]}, {"site": "Zn2", "mean": 2.05, "tensor": [[2.18, 0.15, 0], [-0.15, 2.18, 0], [0, 0, 1.79]]}, {"site": "Sn", "mean": 3.42, "tensor": [[3.32, -0.05, 0], [0.05, 3.32, 0], [0, 0, 3.6]]}, {"site": "Si", "mean": 3.11, "tensor": [[2.99, -0.49, 0], [0.49, 2.99, 0], [0, 0, 3.34]]}, {"site": "N", "mean": -2.64, "tensor": [[-2.71, 0.29, -0.43], [0.11, -2.55, 0.25], [-0.31, 0.3, -2.67]]}]}, "structure": {"cell": {"a": 4.589, "c": 8.936}, "sites": [["Zn", "2a", 0, 0, 0], ["Zn", "2c", 0, 0.5, 0.25], ["Sn", "2b", 0, 0, 0.5], ["Si", "2d", 0, 0.5, 0.75], ["N", "8g", 0.2197, 0.2762, 0.8626]], "relaxed_in": "r²SCAN", "starting_structure": "a calculated one from the Open Quantum Materials Database"}, "ground_state": {"method": "r²SCAN", "program": "dft", "energy_above_hull_meV_per_atom": 26, "magnetic_order": "none"}, "run_times": {"this_property": ["HSE06 single point (8 atoms, 4×4×4 k-mesh): 9 s on 16 vCPUs (AMD EPYC).", "HSE06 DFPT permittivity and Born charges with their ground state (8 atoms, 4×4×4 k-mesh, further k-points of its own for the field's response): 42 s on 16 vCPUs (AMD EPYC).", "Together these used 14 vCPU-minutes."]}}